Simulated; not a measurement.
{"formula": "CdS", "space_group": "P6_3mc", "property": "point defect", "of": {"defect": "F on S's site"}, "method": {"name": "HSE06 supercell at one k-point, with the atoms relaxed from where r²SCAN+rVV10 left them after a search in PBEsol, and corrected for its size, with r²SCAN+rVV10's changes of energy in a larger supercell of 96 atoms", "program": "VASP 6.6.1, with our DFT code for the band gap and the permittivities, and pydefect 0.10.1 for the correction", "known_error": "Twenty donors' levels were 0.13 eV from measured ones on average, but the eight deeper than 0.1 eV were 0.3 off and the worst 1.2; those tests had no larger supercell and no relaxation in the hybrid."}, "notes": ["Charges from +1 to −1 were calculated, in a supercell of 48 atoms whose images lie 10.7 Å apart. There, at one mean-value k-point, away from Γ, VASP relaxed ten defect structures with PBEsol, and then, with r²SCAN+rVV10, the best at each charge that the defect held. A relaxation stops, often at its first step in the second functional, once it is predicted to gain under 4 meV more in the first or 8 meV in the second, and that gain is counted. One that runs out of steps may have up to 50 meV left. The size correction (after Kumagai and Oba) uses a static permittivity of 8.5 to 9.1 by axis.", "A DX centre isn't ruled out, since the search has missed that deep state of charge −1 in other such donors. Only the nearest neighbours are listed, so longer bonds may be left out.", "A shallow level's depth isn't the hybrid's own, since the model takes its mass and permittivity from the study in r²SCAN.", "The remaining notes are on the crystal's structure and ground state.", "The gap in r²SCAN+rVV10 is typically 20 to 30% too narrow, by our tests."], "structure": {"cell": {"a": 4.145, "c": 6.733}, "sites": [["Cd", "2b", "1/3", "2/3", 0], ["S", "2b", "1/3", "2/3", 0.377]], "relaxed_in": "r²SCAN+rVV10", "starting_structure": "a measured one from the Crystallography Open Database"}, "values": {"host_band_gap_eV": 2.23, "stable_charges": [1, 0], "further_charges_may_be_stable": true, "transition_levels": [{"charges": "+1/0", "above_valence_band_eV": 2.2, "below_conduction_band_eV": 0.03, "kind": "shallow donor"}]}, "measured": ["Measured on CdS (P63mc): defect level below the conduction band 35 meV (for F, donor, anion site).", "Measured on CdS (P63mc): defect level below the conduction band 35.1 meV (for F, donor, S site).", "Measured on CdS (P63mc): defect level below the conduction band 35.1 meV (for F, donor).", "Measured on CdS (P63mc): defect level below the conduction band 35.1 meV, or 0.0351 eV (for F, donor, S site)."], "ground_state": {"method": "r²SCAN+rVV10", "program": "our DFT code", "energy_above_hull_meV_per_atom": 0, "magnetic_order": "none"}, "notes_on_the_results": {"notes": ["VASP then relaxed the perfect cell and three of the defect's structures in HSE06, on the same lattice but without dispersion forces. The perfect cell's atoms hardly moved. The valence-band top is the perfect cell's highest level, moved by r²SCAN's step from its k-point to the true top, and the gap of 2.2 eV is HSE06's by our DFT code.", "With r²SCAN+rVV10, VASP also relaxed the states that are stable or nearly so in a larger supercell, of 96 atoms whose images lie 13.5 Å apart, and corrected them likewise. That changed their energies by 0.00 eV at +1, −0.07 eV at 0 and −0.02 eV at −1. HSE06 wasn't run in that cell, and its energies at those charges are given the same changes.", "As the Fermi level rises through the gap, the defect's charge goes from +1 to 0. (+1/0) is shallow: no deeper state of its electron was found, and a hydrogen-like model with a calculated band mass of 0.17 free-electron masses binds it by roughly 0.03 eV. No negative state was found to be stable in the gap (though the crossing (+1/−1) lies only 0.04 eV inside the conduction band).", "Counting from the valence-band top, the study from r²SCAN+rVV10's energies, in the same gap, has (+1/−1) at 2.03 eV.", "At a charge of +1, it has 3 Cd at 2.36 to 2.39 Å, where S had 4 Cd at 2.53 Å, and lies 0.4 Å off the site.", "At a charge of −1 it can rearrange, but the best such structure that was found misses being stable by 0.10 eV where it comes nearest: it has 3 Cd at 2.23 to 2.47 Å, where S had 4 Cd at 2.53 Å, and lies 1.4 Å off the site, and 2 Cd atoms have moved 0.6 to 0.7 Å towards the defect's site.", "The defect's own relaxation in HSE06 gained 0.02 eV at +1, 0.00 eV at 0 and 0.01 eV at −1."]}, "run_times": {"this_property": ["Our DFT code, r²SCAN single point, 2 runs (4 atoms): 6 s (144 k-points) and 8 s (486 k-points) on 4 vCPUs (AMD EPYC).", "Our DFT code, r²SCAN single point with band energies, 3 runs (4 atoms): from 5 s (144 k-points, bands at 3 k-points) to 6 s (245 k-points, bands at 4 k-points) on 4 vCPUs (AMD EPYC), summing to 17 s.", "Our DFT code, HSE06 single point (4 atoms, 144 k-points): 10 s on 16 vCPUs (AMD EPYC).", "Our DFT code, r²SCAN DFPT Γ-point phonons, permittivity and Born charges with their ground state (4 atoms, 196 k-points, 600-point k-mesh for the density and further k-points of its own for the field's response): 61 s on 4 vCPUs (AMD EPYC).", "pydefect, finite-size charge corrections, 13 runs: 2 to 3 s each on 4 vCPUs (Intel Xeon), summing to 29 s.", "Its runs, timed or not, include those on the perfect crystal, and the semilocal search for the defect's structures."]}}